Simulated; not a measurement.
{"formula": "HgH2S", "space_group": "C2/m", "property": "electric field gradients and quadrupole couplings", "method": {"name": "r²SCAN+rVV10", "program": "dft", "known_error": "These runs use's own PAW data, which differ from the ground state's."}, "notes": ["The gradients are for atoms at rest. Vzz is the tensor's principal value of largest size. A coupling is the size of eQVzz/h, for the isotope's tabulated quadrupole moment Q (Stone, IAEA, INDC(NDS)-0833, 2021). A site's number counts its element's sites in the structure's order.", "Spin–orbit coupling is left out, which can move the gradients at and beside Hg. In our tests it moved some heavy elements' by next to nothing, and Bi's in Bi₂Se₃ by over half.", "We haven't compared a gradient at Hg with measurement, so the known error doesn't cover it.", "Our tests had no ²H.", "The remaining notes are on the crystal's structure and ground state.", "The gap in r²SCAN+rVV10 is typically 20 to 30% too narrow, by our tests.", "With spin–orbit coupling a gap in r²SCAN+rVV10 is usually too narrow, so it needn't be nearer the real one than the gap without."], "values": {"sites": {"Hg": {"Vzz_1e21_V_per_m2": -4.04, "asymmetry": 0.4, "Vzz_axis": "along b", "isotope": "201Hg", "quadrupole_coupling_size_MHz": 37.8, "highest_NQR_line_MHz": 19.4}, "H1": {"Vzz_1e21_V_per_m2": 2.02, "asymmetry": 0.16, "isotope": "2H", "quadrupole_coupling_size_MHz": 0.14, "highest_NQR_line_MHz": 0.111}, "H2": {"Vzz_1e21_V_per_m2": 2.04, "asymmetry": 0.16, "isotope": "2H", "quadrupole_coupling_size_MHz": 0.141, "highest_NQR_line_MHz": 0.112}, "S": {"Vzz_1e21_V_per_m2": -22.4, "asymmetry": 0.63, "isotope": "33S", "quadrupole_coupling_size_MHz": 37.5, "highest_NQR_line_MHz": 20.0}}}, "structure": {"cell": {"a": 5.681, "b": 5.32, "c": 9.769, "beta": 91.18}, "sites": [["Hg", "4i", 0.2493, 0, 0.4149], ["H", "4i", 0.0884, 0, 0.7966], ["H", "4i", 0.2274, 0, 0.9804], ["S", "4i", 0.3082, 0, 0.8515]], "relaxed_in": "r²SCAN+rVV10", "starting_structure": "a calculated one from the Alexandria database"}, "ground_state": {"method": "r²SCAN+rVV10", "program": "dft", "energy_above_hull_meV_per_atom": 73, "magnetic_order": "none"}, "notes_on_the_results": {"notes": ["The remaining notes are on the crystal's structure and ground state.", "The crystal's relaxation began in space group P-1 with 8 atoms in the primitive cell, and ended within 0.03 Å of the higher symmetry of space group C2/m."]}, "run_times": {"this_property": ["r²SCAN+rVV10 single point with electric field gradients (8 atoms, 256 k-points): 14 s on 4 vCPUs (Intel Xeon)."]}}